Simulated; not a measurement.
{"formula": "AgZn8", "space_group": "C2/m", "property": "optical response and colour of a metal", "method": {"name": "r²SCAN", "program": "dft", "known_error": "In our tests on 21 metals, its reflectance near 633 nm missed the measured one by 4 percentage points in the median, but by 19 to 28 in copper, TiN and AuAl₂, and in an earlier test by 38 in VN."}, "notes": ["The spectrum is that of independent particles, without local fields or spin–orbit coupling. The free electrons' damping isn't calculated, but taken as 0.1 eV. The transitions between bands are smeared by 0.1 eV, and their lifetimes, which would smooth peaks and dips, are left out.", "A reflectance is a flat surface's at normal incidence, and the colour is that of its mirror reflection in daylight. They and ε are means over polarisations. The film is free-standing and has that mean ε, and the sunlight is AM1.5G. The sphere is far smaller than the wavelength, and a value for a range is a mean over photon energy.", "The lowest plasmon is taken as the first energy at which ε₁ rises through zero with an ε₂ under 2, or under 5 if that zero is sharp. The strongest peak of energy loss can lie far higher. Over 8 eV ε₁ often grazes zero, so the plasmon can be many eV wide, and another zero could have counted. Its energy hasn't been tested against measurement."], "structure": {"cell": {"a": 4.786, "b": 8.32, "c": 6.689, "beta": 103.81}, "sites": [["Ag", "2a", 0, 0, 0], ["Zn", "4g", 0, 0.3336, 0], ["Zn", "4i", 0.2258, 0, 0.6619], ["Zn", "8j", 0.2184, 0.3305, 0.6635]], "relaxed_in": "r²SCAN", "starting_structure": "a calculated one from the Alexandria database"}, "values": {"unscreened_plasma_energy_of_free_electrons_eV": 7.24, "least_unscreened_plasma_energy_over_polarisations_eV": 6.77, "polarisation_of_plasmon_and_onset": "in the direction in which the crystal conducts best", "lowest_plasmon_eV": 11.96, "interband_onset_eV": null, "reflectance_percent": {"450 nm": 79, "550 nm": 74, "633 nm": 73, "650 nm": 72}, "permittivity_at_633_nm": {"ε1": -18, "ε2": 40}, "interband_ε2": {"0.5 eV": 80, "0.75 eV": 30, "1 eV": 33, "1.25 eV": 48, "1.5 eV": 50, "2 eV": 39, "3 eV": 14, "5 eV": 1.9}, "plasmonic_quality_−ε1/ε2_at_633_nm": 0.46, "colour_CIELAB": {"L*": 89, "a*": 1, "b*": -4, "C*": 4}, "sunlight_absorbed_by_an_opaque_piece_percent": 24, "daylight_through_a_10_nm_film_percent": 9, "width_of_hyperbolic_range_eV": 0.0, "absorption_of_a_small_sphere_in_water_um2_per_um3": {"400 to 700 nm": 5.9, "700 to 1350 nm": 2.8}, "mean_interband_ε2_from_800_to_2500_nm": 43}, "ground_state": {"method": "r²SCAN", "program": "dft", "energy_above_hull_meV_per_atom": 10, "magnetic_order": "none"}, "notes_on_the_results": {"notes": ["The free electrons' plasma energy is 7.24 eV (7.9 nearly perpendicular to the ab plane, 7.0 along b and 6.8 at 5° from a). The plasmon is given for light polarised in the direction in which the crystal conducts best. With the transitions between bands, the lowest plasmon lies at 11.96 eV, where that polarisation's ε₁ rises through zero and ε₂, with the free electrons' part, is 1.1.", "Up to 8 eV, the mean ε₂ of the transitions between bands has a local peak of 50 at 1.5 eV. For light polarised in the direction in which the crystal conducts best, the ε₂ of the transitions between bands is already over 1 at 0.3 eV, the lowest energy that is looked at, so no onset is given. A clear window, in which it stays under 1 just above the plasmon, is looked for only where the plasmon lies under 5 eV.", "The absorption of a small sphere of it in water has no strong, clear peak between 0.5 and 5 eV, but rises to 75 μm² per μm³ by 5 eV. The sphere's plasmon needs ε₁ near −3.5 and a small ε₂.", "The remaining notes are on the crystal's structure and ground state.", "The crystal's relaxation began in space group P-1 with 9 atoms in the primitive cell, and ended within 0.03 Å of the higher symmetry of space group C2/m."]}, "run_times": {"this_property": ["r²SCAN single point with independent-particle optics (9 atoms, 486 k-points, 100 bands, k·p interpolation between the k-points): 67 s on 16 vCPUs (AMD EPYC)."]}}